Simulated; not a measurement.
{"film": "amorphous In–Ga–Zn oxide (In:Ga:Zn = 10:1:1)", "defect": "none", "method": "Plane-wave PAW DFT in VASP 6.6.1, with the potentials In_d, Ga_d_GW, Zn, O and H, at 450 eV, in a periodic amorphous cell of about 72 metal atoms, made self-consistent at the one k-point (¼, ¼, ¼). Each run begins with a rough one in PBEsol, which in a charged cell gives a BRMIX warning, as it starts from neutral atoms. Every run is a single point at a structure that r²SCAN relaxed in our DFT code, in a cell that a learned potential had quenched. r²SCAN and LAK are meta-GGAs, and HSE06 is a screened hybrid. A shift is a core electron's binding energy, as XPS sees it, less its element's mean in the perfect cell. An initial-state shift has no hole, and is that of the depth of r²SCAN's 1s level, for the metals too. A shift with the hole comes from the cost in total energy of taking an electron from one atom's O 1s, In 3d, Ga 2p or Zn 2p shell and out of the cell, while the valence electrons relax, without spin, and the atoms and the other core electrons are held. That cost less the 1s level's depth is set against its mean over eight O, or two atoms of that metal, drawn at random from the perfect cell, and the difference is added to the initial-state shift. So a cell's drawn atoms of one element have the same mean shift in every method, and the methods' agreement on the metals is partly by construction. The crystals were relaxed in r²SCAN in VASP, and then run likewise. In, Ga and Zn count as bonded to O within 2.65, 2.35 and 2.5 Å, and to H within 2.45, 2.2 and 2.25, and H to O within 1.3.", "film's_making": "The film is modelled by 7 cubic, periodic and stoichiometric cells of 177 atoms, with no surface and no hydrogen of their own. A learned potential cooled each from a melt, at 30 K/ps from 1,900 to 700 K, at no pressure. Most compositions were cooled more slowly, but those like this one then tend to crystallise. 1 more of this film's cells was dropped for beginning to crystallise. r²SCAN relaxed the cells to zero pressure, though a cube keeps a shear stress of about 1 GPa, and aged them: it put a vacancy (neutral, and +2) or a proton at each O, or a hydride beside each metal atom, relaxed, undid that and relaxed again, and kept any form that was over 0.04 eV lower with no O–O or metal–metal bond. A wider search can still find lower ones. A sputtered or ALD film isn't made so, and its structure may differ.", "known_errors": "An initial-state shift can have the wrong sign beside a defect: in our first 450 or so defects, r²SCAN's hole added 0.4 to 1.0 eV at a hydroxyl, and took 0.3 to 1.0 eV from a metal with trapped electrons, 0.2 ± 0.1 from a hydride's metal and 0.1 ± 0.2 from an O beside a vacancy. Beside a charged defect that was alone, with no free carriers, the shifts would be roughly 0.2 eV higher for each positive charge and lower for each negative one, which can be 100% of them, and that isn't added. The few drawn atoms leave the zero of the shifts with a hole unsure by about 0.04 eV, or 8% of a shift of 0.5 eV. In five defects' cells, a cutoff of 600 eV or four k-points moved r²SCAN's shifts by at most 0.01 eV, or 2% of their mean size. Between gases, such shifts were within about 5% of those of PySCF with all electrons, though each metal had only two or three gases. No larger cell was tried, and no second code has repeated a film.", "lab_check": "Against hydroxyls' measured O 1s shifts in eight crystalline hydroxides and oxyhydroxides, r²SCAN's were 14% (0.16 eV) off on average, mostly too small, which passes our bar of 25%. LAK's and HSE06's were 12% off. In amorphous InGaZnO₄, ZnGa₂O₄ and ZnAl₂O₄, seven separations of O 1s from a metal's line, less the same in that metal's own oxide, were 92% (0.23 eV) off in r²SCAN, which misses that bar, though the sources themselves scatter by 0.1 to 0.3 eV. The shifts of metal–metal bonds in GaSe and InSe had the right sign and were 33% too small, but are too few for a test. No shift at a vacancy or a hydride was checked.", "series": "XPS shifts: perfect cells of amorphous In–Ga–Zn oxide (In:Ga:Zn = 10:1:1)", "cell": {"name": "cell 1", "atoms": "In60 Ga6 Zn6 O105", "side_Å": 13.34, "film's_density_g/cm³": 6.57}, "atoms": [{"line": "In 3d of atom 41", "neighbours": "O at 2.06, 2.11, 2.12, 2.16 and 2.28 Å; nearest metal In at 3.09 Å", "initial-state_shift_in_r²SCAN_eV": 0.06, "shift_with_the_hole_eV": {"r²SCAN": 0.07, "LAK": 0.06, "HSE06": 0.06}}, {"line": "In 3d of atom 59", "neighbours": "O at 2.08, 2.12, 2.15, 2.18 and 2.33 Å; nearest metal Zn at 3.05 Å", "initial-state_shift_in_r²SCAN_eV": 0.33, "shift_with_the_hole_eV": {"r²SCAN": 0.32, "LAK": 0.32, "HSE06": 0.32}}, {"line": "Ga 2p of atom 62", "neighbours": "O at 1.82, 1.82, 1.89 and 1.89 Å; nearest metal In at 3.04 Å", "initial-state_shift_in_r²SCAN_eV": 0.44, "shift_with_the_hole_eV": {"r²SCAN": 0.45, "LAK": 0.43, "HSE06": 0.46}}, {"line": "Ga 2p of atom 64", "neighbours": "O at 1.86, 1.87, 1.90, 2.00 and 2.12 Å; nearest metal In at 3.05 Å", "initial-state_shift_in_r²SCAN_eV": -0.01, "shift_with_the_hole_eV": {"r²SCAN": -0.02, "LAK": 0.0, "HSE06": -0.03}}, {"line": "Zn 2p of atom 69", "neighbours": "O at 1.90, 1.93, 1.93 and 2.01 Å; nearest metal In at 2.96 Å", "initial-state_shift_in_r²SCAN_eV": -0.17, "shift_with_the_hole_eV": {"r²SCAN": -0.22, "LAK": -0.25, "HSE06": -0.23}}, {"line": "Zn 2p of atom 71", "neighbours": "O at 1.90, 1.96, 2.00, 2.14 and 2.46 Å; nearest metal In at 2.90 Å", "initial-state_shift_in_r²SCAN_eV": -0.25, "shift_with_the_hole_eV": {"r²SCAN": -0.2, "LAK": -0.18, "HSE06": -0.2}}, {"line": "O 1s of atom 96", "neighbours_(and_how_many_O_each_metal_has)": "In at 2.11 Å (5 O), In at 2.19 Å (6 O), In at 2.24 Å (5 O), In at 2.33 Å (6 O)", "initial-state_shift_in_r²SCAN_eV": 0.12, "shift_with_the_hole_eV": {"r²SCAN": 0.02, "LAK": 0.02, "HSE06": 0.02}}, {"line": "O 1s of atom 105", "neighbours_(and_how_many_O_each_metal_has)": "Ga at 1.86 Å (4 O), In at 2.15 Å (6 O), In at 2.20 Å (6 O), In at 2.32 Å (7 O)", "initial-state_shift_in_r²SCAN_eV": -0.31, "shift_with_the_hole_eV": {"r²SCAN": -0.1, "LAK": -0.13, "HSE06": -0.13}}, {"line": "O 1s of atom 115", "neighbours_(and_how_many_O_each_metal_has)": "In at 2.06 Å (5 O), In at 2.09 Å (6 O), In at 2.10 Å (5 O)", "initial-state_shift_in_r²SCAN_eV": -0.02, "shift_with_the_hole_eV": {"r²SCAN": 0.01, "LAK": 0.02, "HSE06": 0.01}}, {"line": "O 1s of atom 120", "neighbours_(and_how_many_O_each_metal_has)": "In at 2.08 Å (5 O), In at 2.19 Å (5 O), In at 2.21 Å (5 O), In at 2.27 Å (5 O)", "initial-state_shift_in_r²SCAN_eV": 0.21, "shift_with_the_hole_eV": {"r²SCAN": 0.17, "LAK": 0.16, "HSE06": 0.19}}, {"line": "O 1s of atom 137", "neighbours_(and_how_many_O_each_metal_has)": "In at 2.07 Å (5 O), In at 2.14 Å (6 O), In at 2.15 Å (5 O), In at 2.19 Å (6 O)", "initial-state_shift_in_r²SCAN_eV": -0.18, "shift_with_the_hole_eV": {"r²SCAN": -0.07, "LAK": -0.1, "HSE06": -0.07}}, {"line": "O 1s of atom 148", "neighbours_(and_how_many_O_each_metal_has)": "In at 2.08 Å (5 O), In at 2.20 Å (5 O), In at 2.27 Å (6 O)", "initial-state_shift_in_r²SCAN_eV": 0.01, "shift_with_the_hole_eV": {"r²SCAN": -0.18, "LAK": -0.16, "HSE06": -0.19}}, {"line": "O 1s of atom 150", "neighbours_(and_how_many_O_each_metal_has)": "In at 2.12 Å (5 O), In at 2.14 Å (5 O), In at 2.20 Å (5 O), Zn at 2.32 Å (5 O)", "initial-state_shift_in_r²SCAN_eV": 0.31, "shift_with_the_hole_eV": {"r²SCAN": 0.23, "LAK": 0.23, "HSE06": 0.24}}, {"line": "O 1s of atom 155", "neighbours_(and_how_many_O_each_metal_has)": "Ga at 1.87 Å (4 O), In at 2.11 Å (5 O), In at 2.22 Å (5 O)", "initial-state_shift_in_r²SCAN_eV": 0.5, "shift_with_the_hole_eV": {"r²SCAN": 0.56, "LAK": 0.6, "HSE06": 0.59}}], "initial-state_shifts_of_all_its_atoms_in_r²SCAN_eV": {"In": {"atoms": 60, "standard_deviation": 0.25, "least": -0.55, "most": 0.47, "mean_by_neighbours,_where_three_or_more_have_them": {"the 30 with 5 O": 0.12, "the 29 with 6 O": -0.13}}, "Ga": {"atoms": 6, "standard_deviation": 0.21, "least": -0.21, "most": 0.44, "mean_by_neighbours,_where_three_or_more_have_them": {"the 5 with 4 O": 0.0}}, "Zn": {"atoms": 6, "standard_deviation": 0.18, "least": -0.25, "most": 0.26, "mean_by_neighbours,_where_three_or_more_have_them": {"the 4 with 4 O": 0.09}}, "O": {"atoms": 105, "standard_deviation": 0.3, "least": -0.72, "most": 0.81, "mean_by_neighbours,_where_three_or_more_have_them": {"the 9 with In2Ga": 0.01, "the 4 with In2GaZn": 0.08, "the 4 with In2Zn": -0.22, "the 24 with In3": -0.21, "the 10 with In3Ga": 0.35, "the 16 with In3Zn": 0.05, "the 36 with In4": 0.03}}}, "mean_binding_energy_of_O_1s_less_a_metal_line's,_less_the_same_in_its_crystalline_oxide_eV": {"In 3d, against In₂O₃": {"r²SCAN": -0.03, "LAK": -0.02, "HSE06": -0.06}, "Ga 2p, against β-Ga₂O₃": {"r²SCAN": -0.48, "LAK": -0.47, "HSE06": -0.48}, "Zn 2p, against ZnO": {"r²SCAN": -0.57, "LAK": -0.52, "HSE06": -0.49}}, "mean_seconds_for_one_hole_on_16_vCPUs,_with_the_last_two_starting_from_r²SCAN's_orbitals": {"the start in PBEsol": 276, "r²SCAN": 420, "LAK": 528, "HSE06": 2924}, "run_times": ["r²SCAN ground state, with core levels and field gradients, in VASP (177 atoms): 693 s on 16 vCPUs (AMD EPYC).", "single points with a core hole in r²SCAN, then LAK, then HSE06, in VASP, 14 runs (177 atoms): 3,548 to 5,188 s each on 16 vCPUs (AMD EPYC, Intel Xeon).", "LAK ground state, with core levels and field gradients, in VASP (177 atoms): 907 s on 16 vCPUs (Intel Xeon).", "HSE06 ground state, with core levels and field gradients, in VASP (177 atoms): 4,183 s on 16 vCPUs (AMD EPYC)."]}